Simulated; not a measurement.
{"formula": "SbOF", "space_group": "Pbca", "property": "effective masses", "method": {"name": "r²SCAN+rVV10 without spin–orbit coupling or phonons, as the bare bands' conductivity masses, averaged over each edge's carriers at 300 K", "program": "The DFT code and BoltzTraP2 26.3.1", "known_error": "We have no test on bands as narrow as its holes', whose masses depend strongly on the functional, and whose real carriers often hop as small polarons, while in our tests the electrons' masses of 12 semiconductors were 8% off HSE06's."}, "notes": ["The layers lie in the ac plane.", "A carrier's mass is the harmonic mean over directions.", "The distance to the next band is the least at one k-point, among the states within 0.1 eV of the edge.", "Spin–orbit coupling on its heavy atoms can change the masses markedly.", "The remaining notes are on the crystal's structure and ground state.", "The gap in r²SCAN+rVV10 is typically 20 to 30% too narrow, by our tests."], "structure": {"cell": {"a": 5.447, "b": 12.181, "c": 11.657}, "sites": [["Sb", "8c", 0.1826, 0.2104, 0.1452], ["Sb", "8c", 0.2215, 0.5079, 0.3871], ["O", "8c", 0.0702, 0.0858, 0.0463], ["O", "8c", 0.1276, 0.6247, 0.2631], ["F", "8c", -0.0037, 0.6911, 0.0535], ["F", "8c", -0.0009, 0.091, 0.8031]], "relaxed_in": "r²SCAN+rVV10", "starting_structure": "a calculated one from the Materials Project"}, "values": {"electron_mass_mₑ": 0.79, "electron_masses_by_direction_mₑ": {"along a": 0.75, "along c": 0.79, "along b": 0.84}, "electron_mass_within_layers_mₑ": 0.77, "electron_density_of_states_mass_mₑ": 0.78, "effective_density_of_conduction_states_at_300_K_per_cm3": 1.7e+19, "conduction_bottom_at": "Γ", "distance_to_the_next_conduction_band_eV": 0.32, "hole_mass_mₑ": 3.1, "hole_masses_by_direction_mₑ": {"along a": 1.9, "along b": 3.4, "along c": 6.6}, "hole_mass_within_layers_mₑ": 2.9, "hole_density_of_states_mass_mₑ": 3.8, "effective_density_of_valence_states_at_300_K_per_cm3": 1.8e+20, "valence_top_at": "Γ", "distance_to_the_next_valence_band_eV": 0.0}, "ground_state": {"method": "r²SCAN+rVV10", "program": "dft", "energy_above_hull_meV_per_atom": 0, "magnetic_order": "none"}, "run_times": {"this_property": ["r²SCAN+rVV10 single point with band energies, 6 runs (48 atoms, 12 k-points): from 18 s (bands at 20 k-points) to 3.8 min (bands at 320 k-points) on 16 vCPUs (AMD EPYC), summing to 10 min.", "BoltzTraP2, band interpolation and Boltzmann transport (48 atoms, 10 bands, 326 irreducible k-points): 9 s on 4 vCPUs (AMD EPYC).", "Together these used 2.8 vCPU-hours."]}}